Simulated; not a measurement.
{"formula": "C11H10CrO3", "space_group": "P2_1/m", "property": "effective masses", "method": {"name": "r²SCAN+rVV10 without spin–orbit coupling or phonons, as the bare bands' conductivity masses, averaged over each edge's carriers at 300 K", "program": "The DFT code and BoltzTraP2 26.3.1"}, "notes": ["A carrier's mass is the harmonic mean over directions.", "The distance to the next band is the least at one k-point, among the states within 0.1 eV of the edge.", "Coordinates of k are in the reciprocal axes of the conventional cell.", "The remaining notes are on the crystal's structure and ground state.", "In a crystal of molecules, the gap in r²SCAN+rVV10 was typically 35 to 45% narrower than by G₀W₀ in our tests."], "caution": "Some of these results are doubtful; see the notes after them.", "structure": {"cell": {"a": 5.987, "b": 12.595, "c": 6.636, "beta": 98.72}, "sites": [["Cr", "2e", 0.0681, 0.25, 0.0038], ["H", "2e", 0.3884, 0.25, 0.4048], ["H", "2e", 0.5884, 0.25, 0.0751], ["H", "4f", 0.1621, 0.5122, 0.2258], ["H", "4f", 0.2147, 0.5789, 0.8447], ["H", "4f", 0.2004, 0.0217, 0.4873], ["H", "4f", 0.4055, 0.0588, 0.3369], ["C", "2e", 0.2122, 0.25, 0.3366], ["C", "2e", 0.7613, 0.25, 0.1512], ["C", "2e", 0.8719, 0.25, 0.7654], ["C", "4f", 0.1015, 0.1519, 0.289], ["C", "4f", 0.1274, 0.6528, 0.8028], ["C", "4f", 0.2244, 0.0494, 0.336], ["C", "4f", 0.2425, 0.1518, 0.9032], ["O", "2e", 0.7415, 0.25, 0.6174], ["O", "4f", 0.3624, 0.0912, 0.8412]], "relaxed_in": "r²SCAN+rVV10", "starting_structure": "a measured one from the Crystallography Open Database"}, "values": {"electron_mass_mₑ": 2.8, "electron_masses_by_direction_mₑ": {"at 4° from c": 2.4, "along b": 2.7, "at 4° from the normal to the bc plane": 3.5}, "electron_density_of_states_mass_mₑ": 3.5, "effective_density_of_conduction_states_at_300_K_per_cm3": 1.6e+20, "conduction_bottom_at": "zone-boundary point k = (0.5, 0, −0.5)", "distance_to_the_next_conduction_band_eV": 0.0, "hole_mass_mₑ": 11, "hole_masses_by_direction_mₑ": {"along c": 7.1, "along b": 10, "normal to the bc plane": 40}, "hole_density_of_states_mass_mₑ": 10, "effective_density_of_valence_states_at_300_K_per_cm3": 8.1e+20, "valence_top_at": "zone-boundary point k = (0.5, 0, −0.5)", "distance_to_the_next_valence_band_eV": 0.0}, "ground_state": {"method": "r²SCAN+rVV10", "program": "dft", "energy_above_hull_meV_per_atom": 266, "magnetic_order": "none"}, "notes_on_the_results": {"notes": ["The remaining notes are on the crystal's structure and ground state.", "Its volume ends 5% smaller than in the measured structure from which it began. The calculation leaves out thermal and zero-point expansion."], "on_the_method": {"known_error": "We have no test on crystals of molecules or on bands as narrow as its holes', whose masses depend strongly on the functional, and whose real carriers often hop as small polarons."}}, "run_times": {"this_property": ["r²SCAN+rVV10 single point with band energies, 5 runs (50 atoms, 20 k-points): from 14 s (bands at 42 k-points) to 38 s (bands at 320 k-points) on 16 vCPUs, summing to 2.5 min.", "BoltzTraP2, band interpolation and Boltzmann transport (50 atoms, 10 bands, 519 irreducible k-points): 5 s on 4 vCPUs (AMD EPYC).", "Together these used 40 vCPU-minutes."]}}